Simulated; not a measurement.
{"formula": "Mn5O8", "space_group": "C2/m", "property": "electric field gradients and quadrupole couplings", "method": {"name": "r²SCAN+U (U = 1.7 eV on Mn)", "program": "dft", "known_error": "In our tests on 74 crystals, none a known magnet or with a U, 83 quadrupole couplings lay typically 10% from the measured ones, but small ones can be far off, and in four salts with nearly degenerate d orbitals Fe's Mössbauer splittings were mostly 1.6 to 3 times too large."}, "notes": ["The gradients are for atoms at rest. Vzz is the tensor's principal value of largest size. A coupling is the size of eQVzz/h, for the isotope's tabulated quadrupole moment Q (Stone, IAEA, INDC(NDS)-0833, 2021). A site's number counts its element's sites in the structure's order.", "The gradients are those of the magnetic state, whose order, uneven filling of the orbitals or slight distortion can give a site a gradient or an asymmetry that the structure's symmetry forbids. Where it makes a site's atoms differ, the largest is given. An NQR line leaves out the hyperfine field of that order, which would split it.", "The remaining notes are on the crystal's structure and ground state.", "A crystal with this formula and space group has been made, but this one began from another, predicted structure, and needn't have the same arrangement of atoms.", "In our tests on oxides of divalent Mn or Ni, the gap in r²SCAN with a U was mostly too narrow, by up to 1.8 eV.", "r²SCAN+U can choose the wrong magnetic order, or give one to a crystal that really has none."], "caution": "The crystal's structure or ground state is in some doubt; see the notes after the results.", "values": {"sites": {"Mn1": {"Vzz_1e21_V_per_m2": -4.07, "asymmetry": 0.78, "Vzz_axis": "at 41° to its shortest bond (to O)", "isotope": "55Mn", "quadrupole_coupling_size_MHz": 32.5, "highest_NQR_line_MHz": 8.91}, "Mn2": {"Vzz_1e21_V_per_m2": 2.53, "asymmetry": 0.72, "Vzz_axis": "at 69° to its shortest bond (to O)", "isotope": "55Mn", "quadrupole_coupling_size_MHz": 20.2, "highest_NQR_line_MHz": 5.58}, "Mn3": {"Vzz_1e21_V_per_m2": -1.79, "asymmetry": 0.57, "Vzz_axis": "along b", "isotope": "55Mn", "quadrupole_coupling_size_MHz": 14.3, "highest_NQR_line_MHz": 4.07}, "O1": {"Vzz_1e21_V_per_m2": 3.08, "asymmetry": 0.18, "isotope": "17O", "quadrupole_coupling_size_MHz": 1.91, "highest_NQR_line_MHz": 0.569}, "O2": {"Vzz_1e21_V_per_m2": 4.3, "asymmetry": 0.8, "isotope": "17O", "quadrupole_coupling_size_MHz": 2.66, "highest_NQR_line_MHz": 0.728}, "O3": {"Vzz_1e21_V_per_m2": -5.15, "asymmetry": 0.52, "isotope": "17O", "quadrupole_coupling_size_MHz": 3.19, "highest_NQR_line_MHz": 0.912}}}, "structure": {"cell": {"a": 10.325, "b": 5.673, "c": 7.032, "beta": 131.13}, "sites": [["Mn", "2a", 0, 0, 0], ["Mn", "4h", 0, 0.2517, 0.5], ["Mn", "4i", 0.2667, 0, 0.0037], ["O", "4i", 0.0203, 0, 0.7024], ["O", "4i", 0.4942, 0, 0.3103], ["O", "8j", 0.2126, 0.2346, 0.1388]], "relaxed_in": "r²SCAN+U (U = 1.7 eV on Mn)", "starting_structure": "a calculated one from the Alexandria database"}, "ground_state": {"method": "r²SCAN+U", "program": "dft", "energy_above_hull_meV_per_atom": 61, "magnetic_order": "ferrimagnetic"}, "notes_on_the_results": {"notes": ["By Löwdin's projections, Mn1's d orbitals hold 5.20 electrons, and dxy + dx²−y² − (dxz + dyz)/2 − dz² is −0.03, with z along the axis of Vzz; Mn2's d orbitals hold 5.04 electrons, and dxy + dx²−y² − (dxz + dyz)/2 − dz² is −0.21, with z along the axis of Vzz; Mn3's d orbitals hold 5.00 electrons, and dxy + dx²−y² − (dxz + dyz)/2 − dz² is 0.00, with z along the axis of Vzz. These counts move charge from anions to cations, so they compare only between sites with like neighbours, and to about 0.03 electron. A positive imbalance makes Vzz more positive, but uneven p orbitals, which aren't counted, often outweigh it.", "The remaining notes are on the crystal's structure and ground state.", "Another structure of this formula, a measured one (COD 1514100) in space group C2/m too but with its atoms arranged differently, lies 61 meV per atom below the crystal.", "The electrons with a U may settle in several states, and this is the lowest that a search found in this cell."]}, "run_times": {"this_property": ["r²SCAN+U single point with electric field gradients (13 atoms, 256 k-points, spin-polarised): 22 s on 16 vCPUs (AMD EPYC).", "r²SCAN+U single point (13 atoms, 256 k-points, spin-polarised): 30 s on 16 vCPUs (AMD EPYC).", "Together these used 14 vCPU-minutes."]}}